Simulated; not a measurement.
{"formula": "Cr3CoIr4", "space_group": "I4/mmm", "property": "relaxed structure and formation energy", "method": {"name": "r²SCAN", "program": "dft", "known_error": "On magnetic metals in our tests, it missed measured formation enthalpies by 0.08 eV per atom and volumes by 2% on average. Its competing phases and elements may have used any of our builds. Put on one zero, their energies agreed within 0.13 meV per atom in nine of ten, but about one magnetic run in fifty ended in another state."}, "notes": ["A learned potential took the relaxation's first steps, and DFT finished it. No distortion of lower symmetry was looked for, except any that an order of spins or orbitals brings, so the crystal may be unstable against one.", "The values with spin–orbit coupling rest on a further run, with no atom moved and the spins started along c. All the others leave it out.", "The hull is built from a list of measured and predicted phases of these elements, in the same method. Most of those were relaxed by a learned potential and then loosely by DFT, which in a few left the potential's cell as it was.", "In our tests the cohesive energies of 22 transition metals missed by 0.4 eV per atom on average, and a compound carries its elements' errors in proportion.", "The states at the Fermi level are averaged over about 0.1 eV.", "A label such as Cr1 counts that element's sites, in the structure's order.", "The formation energy is relative to antiferromagnetic bcc Cr, ferromagnetic fcc Co (lower in r²SCAN than its usual form) and fcc Ir.", "Our list of phases has no other structure of this formula, so none was compared.", "r²SCAN puts the magnetic metals Cr, Fe and Co too low in energy beside many of their compounds, so one that has been made can seem unstable, most of all where that element is among its competing phases. In our tests, the formation energies of CoSb, Co₂P, Zr₂Co, HfCo₂, FeGe, FeSi and Cr₃Si lay about 0.1 to 0.2 eV per atom above measured ones, but those of Pt's alloys with Cr or Fe (CrPt₃, FePt, FePt₃ and Fe₃Pt) lay about as far below.", "r²SCAN can give a metal moments that are too large, or that the real one lacks, and can choose the wrong order.", "r²SCAN's large moments on Cr made several metals' volumes over 5% too large in our tests."], "values": {"formation_energy_eV_per_atom": -0.202, "energy_above_hull_meV_per_atom": 16, "cohesive_energy_eV_per_atom": 5.66, "band_gap_eV": 0.0, "states_at_fermi_level_per_eV_per_atom": 0.72, "unenhanced_sommerfeld_coefficient_mJ_per_K2_per_mol_of_atoms": 1.7, "density_g_per_cm3": 15.37, "volume_Å3_per_atom": 13.29, "magnetic_order": "antiferromagnetic", "kind_of_order_is_decided_in_this_method": true, "net_moment_μB_per_formula_unit": 0.0, "formation_energy_with_spin_orbit_eV_per_atom": -0.205, "band_gap_with_spin_orbit_eV": 0.0, "states_at_fermi_level_with_spin_orbit_per_eV_per_atom": 0.72, "dimensions_of_bonding": 3, "is_polar": false, "nearest_neighbours_Å": {"Co–Ir": 2.61, "Cr–Ir": 2.61}, "neighbours": {"Cr1": "8 Ir at 2.61 Å and 4 Co at 2.69 Å [cuboctahedron]", "Cr2": "8 Ir (4 at 2.67 and 4 at 2.68 Å) and 4 Cr at 2.69 Å [cuboctahedron]", "Co": "8 Ir at 2.61 Å and 4 Cr at 2.69 Å [cuboctahedron]", "Ir": "6 Cr (2 at 2.61, 2 at 2.67 and 2 at 2.68 Å), 2 Co at 2.61 Å and 4 Ir at 2.69 Å [cuboctahedron]"}, "shortest_distances_of_other_pairs_Å": {"Co–Co": 3.8}, "lowest_mixture_of_other_formulas": [{"formula": "CrIr", "space_group": "Pmma", "share_of_atoms": 0.625, "formation_energy_eV_per_atom": -0.249, "structure_is_by_analogy": true}, {"formula": "CrIr3", "space_group": "Pm-3m", "share_of_atoms": 0.25, "formation_energy_eV_per_atom": -0.249, "structure_is_from": "the Materials Project"}, {"formula": "Co", "share_of_atoms": 0.125}], "energy_above_that_mixture_meV_per_atom": 16}, "structure": {"cell": {"a": 3.804, "c": 14.694}, "sites": [["Cr", "2a", 0, 0, 0], ["Cr", "4e", 0, 0, 0.2504], ["Co", "2b", 0, 0, 0.5], ["Ir", "8g", 0, 0.5, 0.1219]], "relaxed_in": "r²SCAN", "before_relaxation": {"source": "a calculated one from the Alexandria database", "space_group": "I4/mmm", "cell": {"a": 3.792, "c": 14.59}, "sites": [["Cr", "2a", 0, 0, 0], ["Cr", "4e", 0, 0, 0.2515], ["Co", "2b", 0, 0, 0.5], ["Ir", "8g", 0, 0.5, 0.1257]]}}, "run_times": {"relaxation_and_ground_state": ["The learned potential PET-OMat, first guess at the structure, which DFT may not use (8 atoms): 8 s on 4 vCPUs (AMD EPYC).", "r²SCAN single point (8 atoms, 100 k-points, spin-polarised): 2.2 min on 4 vCPUs (AMD EPYC).", "r²SCAN relaxation, 4 runs (spin-polarised): from 14 s (8 atoms, 400 k-points, 6 steps) to 27 s (16 atoms, 400 k-points, 4 steps) on 16 vCPUs (AMD EPYC), summing to 71 s.", "r²SCAN single point, 14 runs: from 8 s (8 atoms, 400 k-points, light settings) to 31 s (16 atoms, 196 k-points, spin-polarised, light settings) on 4 vCPUs (AMD EPYC), summing to 4.2 min.", "r²SCAN single point, 5 runs (16 atoms, spin-polarised): from 15 s (200 k-points, light settings) to 21 s (400 k-points) on 16 vCPUs (AMD EPYC), summing to 87 s.", "r²SCAN single point with band energies (16 atoms, 400 k-points, bands at 123 k-points, spin-polarised): 44 s on 16 vCPUs (AMD EPYC).", "r²SCAN single point with density of states (16 atoms, 98 k-points, 784-point k-mesh for the density of states, spin-polarised): 20 s on 16 vCPUs (AMD EPYC).", "r²SCAN+SOC single point with density of states (16 atoms, 98 k-points, 784-point k-mesh for the density of states): 67 s on 16 vCPUs (AMD EPYC).", "Together these used 1.7 vCPU-hours."]}}